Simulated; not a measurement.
{"material": "Fm-3m Pt(111) on Fm-3m ThN(111)", "family": "joints between two conductors", "design": {"substrate": "ThN", "film": "Pt", "fit": 1}, "method": "One abrupt interface between two stoichiometric slabs in vacuum, at 0 K, with the film strained to the substrate. Each crystal was relaxed beforehand in r²SCAN+rVV10 in VASP. The learned potential PET-MAD ranked its faces and endings, and with D3 chose the arrangement, and but for a ferromagnet set the film's thinning and inner displacements and each slab's far face, which DFT holds as they are. r²SCAN+rVV10 in our DFT code (PAW, 480 eV, dipole correction) relaxed up to 6 Å on each side of the interface, and the same atoms of each slab alone, for up to three pairs of endings. The values are those of the pair with the highest work of separation less what its two cuts cost in the potential.", "check_against_measurements": {"summary": "The works were compared with published values for 30 pairs. The 6 pairs of solid elements, whose values rest on estimated surface energies, were 0.27 J/m² off (root mean square), but the 24 of a metal on a carbide, nitride or boride, mostly measured as liquid drops and then raised by 28% (the median by which the solid metals' calculated surface energies exceed their liquids' measured surface tensions), were 1.3 J/m² too high on average, and their differences hardly beat predicting none (1.15 against 1.26 J/m²). The work functions of 41 faces, nearly all of elements, were 0.31 eV off, and 0.11 eV too low on average. Works between other compounds, and the distance, are unchecked. About a fifth of the library was added after this comparison: most of its magnets, ordered alloys and semimetals, every crystal of over 24 atoms, and those with Pr, Nd or a noble gas.", "properties": {"work of separation": {"bar": "missed, with an error in a change of 1.18 J/m², against a bar of 0.45 and 1.44 for predicting no change", "least_change_taken_as_resolved": "1.45 J/m²"}, "contact potential": {"bar": "missed, with an error in a change of 0.41 eV, against a bar of 0.30 and 0.82 for predicting no change", "least_change_taken_as_resolved": "0.45 eV"}}}, "warnings": ["Nothing tests whether the two crystals would react, or whether this interface could be grown. Other faces, endings or oxygen contents can give very different values."], "substrate": {"formula": "ThN", "space_group": "Fm-3m", "lattice_lengths_A": [5.16, 5.16, 5.16], "face": "(111)", "cells_in_the_ending": 1, "outer_planes_before_relaxing": "Th, N at 1.5 Å, Th at 3.0 Å", "bare_work_function_eV": 3.7}, "film": {"formula": "Pt", "space_group": "Fm-3m", "lattice_lengths_A": [3.935, 3.935, 3.935], "face": "(111)", "cells_in_the_ending": 1, "outer_planes_before_relaxing": "Pt, Pt at 2.3 Å", "bare_work_function_eV": 5.88}, "fit": "7 cells of Pt(111) on 4 of ThN(111), with [3-1-2] along [10-1], in 46.1 Å² and 74 atoms; the film is strained by −0.9% and −0.9% in the plane and +1.4% along its normal", "values": {"work_of_separation_J_per_m2": 5.58, "shortest_distance_across_A": 2.75, "contact_potential_eV": 2.17}, "standard_errors": {}, "definitions": {"work_of_separation_J_per_m2": "The energy to part the interface into two relaxed slabs, with the film still strained.", "shortest_distance_across_A": "The shortest distance between an atom of the substrate and one of the film.", "contact_potential_eV": "The film's work function less the substrate's, on the bare faces that join."}, "search": ["the learned potential PET-MAD, with D3's dispersion, relaxed 32 placings of 2 pairs of endings, and has a work of separation of 5.39 J/m² for this one", "ThN ends, before relaxing and in one cell of its face, in Th, N at 1.5 Å, Th at 3.0 Å"], "other_endings": [], "bonding": "shortest distance across 2.75 Å (Pt–Th, the film's atom first); contacts within 1.17 times their covalent radii and 0.7 Å of both atoms' shortest: Pt–Th 34.7 per nm² at 2.75–3.44 Å", "structure": {"cell_A": [[7.298, 0.0, 0.0], [-3.649, 6.32, 0.0], [0.0, 0.0, 38.4]], "symbols": "N Th N Th N Th N Th N Th N Th N Th N Th N Th N Th N Th N Th N Th N Th N Th N Th Pt Pt Pt Pt Pt Pt Pt Pt Pt Pt Pt Pt Pt Pt Pt Pt Pt Pt Pt Pt Pt Pt Pt Pt Pt Pt Pt Pt Pt Pt Pt Pt Pt Pt Pt Pt Pt Pt Pt Pt Pt Pt", "substrate_atoms": 32, "positions_from_the_learned_potential_A": [[1.82, 1.05, 7.34], [7.3, 0.0, 8.11], [-0.0, 2.11, 9.98], [1.82, 1.05, 11.22], [3.65, 6.32, 12.69], [-0.0, 2.11, 14.2], [1.78, 1.04, 15.61], [7.3, 0.0, 17.12], [-0.01, 4.21, 7.34], [5.47, 3.16, 8.11], [-1.82, 5.27, 9.98], [-0.0, 4.21, 11.22], [5.46, 3.16, 12.68], [-1.83, 5.26, 14.2], [-0.01, 4.21, 15.61], [5.46, 3.14, 17.11], [5.47, 1.05, 7.34], [3.65, 0.0, 8.11], [3.65, 2.11, 9.98], [5.47, 1.05, 11.22], [3.65, 0.01, 12.68], [3.65, 2.11, 14.21], [5.51, 1.03, 15.61], [3.64, 0.02, 17.11], [3.64, 4.21, 7.34], [1.82, 3.16, 8.11], [1.82, 5.27, 9.98], [3.65, 4.21, 11.22], [1.83, 3.16, 12.68], [1.82, 5.27, 14.2], [3.65, 4.26, 15.61], [1.84, 3.17, 17.11], [4.16, 0.6, 31.06], [5.73, 0.3, 28.74], [2.6, 0.91, 26.46], [4.15, 0.6, 24.16], [5.68, 0.28, 21.92], [4.99, 1.37, 19.34], [-2.09, 6.02, 31.06], [-0.53, 5.72, 28.74], [7.29, 0.0, 26.46], [-2.09, 6.02, 24.2], [-0.52, 5.72, 21.79], [2.34, 1.31, 19.33], [-0.01, 4.21, 31.06], [1.56, 3.91, 28.74], [-1.57, 4.52, 26.46], [-0.01, 4.21, 24.17], [1.54, 3.9, 21.79], [1.32, 5.02, 19.28], [2.6, 5.12, 31.06], [4.17, 4.82, 28.74], [1.04, 5.42, 26.46], [2.59, 5.11, 24.19], [4.19, 4.78, 21.92], [3.65, 6.32, 19.82], [4.68, 3.31, 31.06], [-1.05, 3.01, 28.74], [3.12, 3.61, 26.46], [4.69, 3.3, 24.16], [-1.07, 3.02, 21.79], [-1.36, 4.95, 19.28], [-0.53, 1.51, 31.06], [1.04, 1.21, 28.74], [5.21, 1.81, 26.46], [-0.54, 1.51, 24.2], [1.04, 1.25, 21.92], [0.04, 2.66, 19.29], [2.08, 2.41, 31.06], [3.65, 2.11, 28.74], [0.52, 2.71, 26.46], [2.08, 2.42, 24.16], [3.64, 2.1, 21.77], [3.62, 3.63, 19.33]], "relaxed_positions_A": [[1.82, 1.05, 7.34], [7.3, 0.0, 8.11], [-0.0, 2.11, 9.98], [1.82, 1.05, 11.22], [3.65, 6.32, 12.67], [-0.0, 2.1, 14.22], [1.76, 1.01, 15.69], [7.3, -0.0, 17.22], [-0.01, 4.21, 7.34], [5.47, 3.16, 8.11], [-1.82, 5.27, 9.98], [-0.0, 4.21, 11.22], [5.48, 3.17, 12.65], [-1.83, 5.27, 14.23], [0.0, 4.21, 15.73], [5.46, 3.14, 17.16], [5.47, 1.05, 7.34], [3.65, 0.0, 8.11], [3.65, 2.11, 9.98], [5.47, 1.05, 11.22], [3.64, -0.01, 12.65], [3.65, 2.1, 14.23], [5.54, 1.01, 15.69], [3.64, 0.02, 17.16], [3.64, 4.21, 7.34], [1.82, 3.16, 8.11], [1.82, 5.27, 9.98], [3.65, 4.21, 11.22], [1.82, 3.16, 12.66], [1.83, 5.27, 14.22], [3.65, 4.29, 15.69], [1.85, 3.15, 17.16], [4.14, 0.6, 31.16], [5.71, 0.3, 28.84], [2.58, 0.91, 26.56], [4.13, 0.61, 24.27], [5.68, 0.3, 22.04], [4.99, 1.36, 19.44], [-2.11, 6.02, 31.16], [-0.55, 5.72, 28.84], [7.27, 0.0, 26.56], [-2.1, 6.02, 24.3], [-0.52, 5.72, 21.92], [2.33, 1.32, 19.43], [-0.03, 4.22, 31.16], [1.54, 3.92, 28.84], [-1.59, 4.52, 26.56], [-0.02, 4.22, 24.26], [1.55, 3.91, 21.92], [1.33, 5.01, 19.39], [2.58, 5.12, 31.16], [4.15, 4.82, 28.84], [1.02, 5.42, 26.56], [2.58, 5.11, 24.3], [4.19, 4.78, 22.04], [3.65, 6.32, 19.97], [4.66, 3.31, 31.16], [-1.07, 3.01, 28.84], [3.1, 3.62, 26.56], [4.68, 3.3, 24.27], [-1.06, 3.03, 21.91], [-1.35, 4.96, 19.39], [-0.55, 1.51, 31.16], [1.02, 1.21, 28.84], [5.19, 1.81, 26.56], [-0.54, 1.52, 24.3], [1.05, 1.26, 22.04], [0.03, 2.66, 19.4], [2.06, 2.41, 31.16], [3.62, 2.11, 28.84], [0.5, 2.71, 26.56], [2.08, 2.43, 24.27], [3.64, 2.11, 21.87], [3.63, 3.64, 19.43]], "largest_force_eV_per_A": 0.067}, "run_times": ["structure search with the learned potential PET-MAD and D3 (74 atoms): 114 s on 16 vCPUs (AMD EPYC).", "r²SCAN+rVV10 relaxation of a slab in our DFT code, 3 runs (32 to 74 atoms): 46 to 563 s each on 16 vCPUs (AMD EPYC, Intel Xeon).", "r²SCAN+rVV10 single point of a slab in our DFT code, 2 runs (42 to 74 atoms): 104 to 283 s each on 16 vCPUs (AMD EPYC, Intel Xeon).", "r²SCAN+rVV10 single point of a slab in our DFT code (32 atoms): 88 s on 16 vCPUs (AMD EPYC)."]}